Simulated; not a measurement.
{"formula": "MnPd14Sn", "space_group": "P4/mmm", "property": "electric field gradients and quadrupole couplings", "method": {"name": "r²SCAN", "program": "our DFT code", "known_error": "In our tests on 74 crystals, none a known magnet or with a U, 83 quadrupole couplings lay typically 10% from the measured ones, but small ones can be far off, and in four salts with nearly degenerate d orbitals Fe's Mössbauer splittings were mostly 1.6 to 3 times too large."}, "notes": ["The gradients are for atoms at rest. Vzz is the tensor's principal value of largest size. A coupling is the size of eQVzz/h, for the isotope's tabulated quadrupole moment Q (Stone, IAEA, INDC(NDS)-0833, 2021). A site's number counts its element's sites in the structure's order.", "Spin–orbit coupling is left out, which can move the gradients at and beside Sn. In our tests it moved some heavy elements' by next to nothing, and Bi's in Bi₂Se₃ by over half.", "The gradients are those of the magnetic state, whose order, uneven filling of the orbitals or slight distortion can give a site a gradient or an asymmetry that the structure's symmetry forbids. Where it makes a site's atoms differ, the largest is given. An NQR line leaves out the hyperfine field of that order, which would split it.", "The remaining notes are on the crystal's structure and ground state.", "r²SCAN can give a metal moments that are too large, or that the real one lacks, and can choose the wrong order."], "caution": "Some of these results are doubtful; see the notes after them.", "values": {"sites": {"Mn": {"Vzz_1e21_V_per_m2": -0.67, "asymmetry": 0.0, "Vzz_axis": "along c", "isotope": "55Mn", "quadrupole_coupling_size_MHz": 5.36, "highest_NQR_line_MHz": 1.61}, "Pd1": {"Vzz_1e21_V_per_m2": -2.8, "asymmetry": 0.0, "isotope": "105Pd", "quadrupole_coupling_size_MHz": 44.8, "highest_NQR_line_MHz": 13.4}, "Pd2": {"Vzz_1e21_V_per_m2": -3.9, "asymmetry": 0.0, "isotope": "105Pd", "quadrupole_coupling_size_MHz": 62.3, "highest_NQR_line_MHz": 18.7}, "Pd3": {"Vzz_1e21_V_per_m2": null}, "Pd4": {"Vzz_1e21_V_per_m2": -3.64, "asymmetry": 0.53, "isotope": "105Pd", "quadrupole_coupling_size_MHz": 58.1, "highest_NQR_line_MHz": 16.6}, "Pd5": {"Vzz_1e21_V_per_m2": 1.64, "asymmetry": 0.45, "isotope": "105Pd", "quadrupole_coupling_size_MHz": 26.2, "highest_NQR_line_MHz": 7.58}, "Sn": {"Vzz_1e21_V_per_m2": -1.87, "asymmetry": 0.0}}}, "structure": {"cell": {"a": 5.573, "c": 7.817}, "sites": [["Mn", "1a", 0, 0, 0], ["Pd", "1b", 0, 0, 0.5], ["Pd", "1d", 0.5, 0.5, 0.5], ["Pd", "2e", 0, 0.5, 0.5], ["Pd", "2f", 0, 0.5, 0], ["Pd", "8r", 0.2485, 0.2485, 0.2487], ["Sn", "1c", 0.5, 0.5, 0]], "relaxed_in": "r²SCAN", "starting_structure": "a calculated one from the Alexandria database"}, "ground_state": {"method": "r²SCAN", "program": "our DFT code", "energy_above_hull_meV_per_atom": 11, "magnetic_order": "ferromagnetic", "kind_of_order_is_decided_in_this_method": false}, "notes_on_the_results": {"notes": ["In 10²¹ V/m², Vzz comes out as −0.12 (asymmetry 0.82) at Pd3. That isn't given as a value, since it changes much with the k-points.", "By Löwdin's projections, Mn's d orbitals hold 5.40 electrons, and dxy + dx²−y² − (dxz + dyz)/2 − dz² is −0.01, with z along the axis of Vzz. These counts move charge from anions to cations, so they compare only between sites with like neighbours, and to about 0.03 electron. A positive imbalance makes Vzz more positive, but uneven p orbitals, which aren't counted, often outweigh it.", "The gradient at Pd1, Pd2, Pd4 and Pd5 is what is left of large parts that cancel. In our repeats of gradients over 0.3 × 10²¹ V/m² that passed our other checks, our DFT code's and VASP's sizes differed by over a quarter at 3 of 36 sites of Pd and 12 of 55 of Pt.", "At Pd1, Pd2, Pd4, Pd5 and Sn, a coarser mesh of k-points may change the gradient by up to a quarter, or by 0.04 × 10²¹ V/m² where it is small.", "Where the asymmetry is near 1, Vzz's sign and axis say little.", "The remaining notes are on the crystal's structure and ground state.", "The magnetic order is undecided, since the lowest states are too close to rank with confidence."]}, "run_times": {"this_property": ["Our DFT code, r²SCAN single point with electric field gradients, 2 runs (16 atoms, spin-polarised): 49 s (392 k-points) and 67 s (768 k-points) on 16 vCPUs (AMD EPYC).", "Our DFT code, r²SCAN single point (16 atoms, 864 k-points, spin-polarised): 2.1 min on 16 vCPUs (Intel Xeon).", "Together these used 64 vCPU-minutes."]}}